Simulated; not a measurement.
{"formula": "Zr2NbPt", "space_group": "Ama2", "property": "optical response and colour of a metal", "method": {"name": "r²SCAN", "program": "dft", "known_error": "In our tests on 21 metals, its reflectance near 633 nm missed the measured one by 4 percentage points in the median, but by 19 to 28 in copper, TiN and AuAl₂, and in an earlier test by 38 in VN."}, "notes": ["The spectrum is that of independent particles, without local fields or spin–orbit coupling. The free electrons' damping isn't calculated, but taken as 0.1 eV. The transitions between bands are smeared by 0.1 eV, and their lifetimes, which would smooth peaks and dips, are left out.", "A reflectance is a flat surface's at normal incidence, and the colour is that of its mirror reflection in daylight. They and ε are means over polarisations. The film is free-standing and has that mean ε, and the sunlight is AM1.5G. The sphere is far smaller than the wavelength, and a value for a range is a mean over photon energy.", "The lowest plasmon is taken as the first energy at which ε₁ rises through zero with an ε₂ under 2, or under 5 if that zero is sharp. The strongest peak of energy loss can lie far higher. Over 8 eV ε₁ often grazes zero, so the plasmon can be many eV wide, and another zero could have counted. Its energy hasn't been tested against measurement."], "structure": {"cell": {"a": 5.373, "b": 7.546, "c": 7.536}, "sites": [["Zr", "4a", 0, 0, 0], ["Zr", "4b", 0.25, 0.1253, 0.3795], ["Nb", "4b", 0.25, 0.3776, 0.1284], ["Pt", "4b", 0.25, 0.2501, 0.7527]], "relaxed_in": "r²SCAN", "starting_structure": "a calculated one from the Open Quantum Materials Database"}, "values": {"unscreened_plasma_energy_of_free_electrons_eV": 4.0, "least_unscreened_plasma_energy_over_polarisations_eV": 3.79, "polarisation_of_plasmon_and_onset": "along a", "lowest_plasmon_eV": 13.34, "interband_onset_eV": null, "reflectance_percent": {"450 nm": 62, "550 nm": 67, "633 nm": 68, "650 nm": 69}, "permittivity_at_633_nm": {"ε1": -13, "ε2": 31}, "interband_ε2": {"0.5 eV": 71, "0.75 eV": 53, "1 eV": 53, "1.25 eV": 55, "1.5 eV": 49, "2 eV": 29, "3 eV": 13, "5 eV": 11}, "plasmonic_quality_−ε1/ε2_at_633_nm": 0.41, "colour_CIELAB": {"L*": 86, "a*": -1, "b*": 3, "C*": 4}, "sunlight_absorbed_by_an_opaque_piece_percent": 33, "daylight_through_a_10_nm_film_percent": 15, "width_of_hyperbolic_range_eV": 0.0, "absorption_of_a_small_sphere_in_water_um2_per_um3": {"400 to 700 nm": 13, "700 to 1350 nm": 2.8}, "mean_interband_ε2_from_800_to_2500_nm": 55}, "ground_state": {"method": "r²SCAN", "program": "dft", "energy_above_hull_meV_per_atom": 60, "magnetic_order": "none"}, "notes_on_the_results": {"notes": ["The free electrons' plasma energy is 4.00 eV (4.3 along a, 3.8 along b and 3.9 along c). The plasmon is given for light polarised along a, where the crystal conducts best. That polarisation's ε₁ first rises through zero at 0.94 eV, but with an ε₂ of 46 that is too damped to count as a plasmon. The lowest zero that is sharp, or has little loss, is the plasmon at 13.34 eV.", "Up to 8 eV, the mean ε₂ of the transitions between bands has a local peak of 12 at 4.8 eV. For light polarised along a, the ε₂ of the transitions between bands is already over 1 at 0.3 eV, the lowest energy that is looked at, so no onset is given. A clear window, in which it stays under 1 just above the plasmon, is looked for only where the plasmon lies under 5 eV.", "Between 0.5 and 5 eV, a small sphere of it in water absorbs with its most prominent peak at 3.45 eV, where its cross-section for each volume is 47 μm² per μm³ and ε is −2.0 + 7.5i for the polarisation that absorbs most. The sphere's plasmon needs ε₁ near −3.5 and a small ε₂.", "From 0.62 eV to 0.93 eV, ε₁ is negative for one polarisation and positive for another, and that is the widest of several such stretches. But to count as hyperbolic it has to be larger in size than ε₂ in both, and no such range is 0.05 eV wide. Within that stretch it comes nearest at 0.77 eV, where ε is −11 + 56i along a, 9.8 + 58i along b and 10 + 53i along c."]}, "run_times": {"this_property": ["r²SCAN single point with independent-particle optics (8 atoms, 384 k-points, 142 bands, k·p interpolation between the k-points): 3.8 min on 4 vCPUs (Intel Xeon)."]}}